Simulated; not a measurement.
{"material": "amorphous Si₇₉Mg₂₁ oxynitride with 58% N", "family": "silicate glasses and oxynitrides", "design": {"base": "Si", "second": "Mg", "second_percent": 21, "third": null, "third_percent": 0, "fourth": null, "fourth_percent": 0, "nitrogen": 58}, "nominal_atomic_percent": {"Mg": 8.8, "N": 33.71, "O": 24.41, "Si": 33.09}, "method": "One cell of this glass, which learned potentials quenched from the melt and DFT then relaxed. One cell's values scatter about the glass's. Springs kept the hot anions from pairing. So fast a quench leaves more disorder than a real glass has, and the composition may really crystallise or unmix. VASP then calculated the cells in r²SCAN+rVV10 at one k-point, without spin. A cell counts as relaxed if no force is over 0.15 eV/Å. A learned potential proposes how the ions follow a strain or a field, and directions in which it slides are pinned. That can leave one cell's modulus a fifth too high. The moduli are Voigt's averages, an upper bound. Neighbours are counted within 1.32 times the cation's usual distance to its three nearest anions, and their means are over the cations. The mean bond length averages each kind of bond's median. The formation energy is from the elements' crystals and molecules, whose runs had their own cutoff and k-meshes, with no correction. The electrons' responses are plain r²SCAN's. The spectrum is of independent electrons on a finer mesh, with the empty bands raised by HSE06's shift. Tauc's line is fitted where α is 30,000 to 200,000 per cm, and no gap is given where it ends well below the cells' lowest transitions. The index is at 633 nm, from ε∞ in a finite field, with that spectrum's dispersion.", "check_against_measurements": {"summary": "Against measurements on dense films and bulk glasses of oxides and oxynitrides, this method's mean error, and its root-mean-square error in a change, were: density 1% low and 5% (45 cases); Young's modulus 18% low and 21% (29 cases); index 1% high and 3% (34 cases); dielectric constant κ 3% low and 37% (76 cases); Tauc gap 13% low and 23% (31 cases, and 1 with no value). Over amorphous materials of all sorts, they were 1% high and 2% for 50 bond lengths, and 1% high and 13% for 53 coordination numbers. No formation energy or thermal conductivity was compared.", "properties": {"density": {"bar": "met", "least_change_taken_as_resolved": "12%"}, "Young's modulus": {"bar": "missed, with an error in a change of 21% (23% among films), against a bar of 11% and 64% for predicting no change", "least_change_taken_as_resolved": "26%"}, "refractive index": {"bar": "missed, with an error in a change of 4.1% among films, against a bar of 3.5% and 19% for predicting no change", "least_change_taken_as_resolved": "7%"}, "dielectric constant κ": {"bar": "missed, with an error in a change of 37% (45% among films), against a bar of 15% and 90% for predicting no change", "least_change_taken_as_resolved": "57%"}, "Tauc gap": {"bar": "missed, with an error in a change of 23%, against a bar of 9% and 39% for predicting no change", "least_change_taken_as_resolved": "26%"}, "mean bond length": {"bar": "missed, with an error in a change of 2.7% among films, against a bar of 2% and 22% for predicting no change", "least_change_taken_as_resolved": "4%"}, "mean coordination number": {"bar": "missed, with an error in a change of 13% (15% among films), against a bar of 10% and 69% for predicting no change", "least_change_taken_as_resolved": "17%"}}}, "atoms_in_the_cell": {"Mg": 8, "N": 32, "O": 24, "Si": 32}, "density_g_per_cm3": 2.93, "youngs_modulus_gpa": 184.258, "mean_coordination": 4.15, "mean_bond_length_angstrom": 1.786, "formation_energy_ev_per_atom": -1.87, "static_dielectric_constant": 7.633, "refractive_index": 1.835, "tauc_gap_ev": 5.474, "bulk_modulus_gpa": 125.068, "shear_modulus_gpa": 73.442, "electronic_dielectric_constant": 3.293, "hse06_gap_between_levels_at_gamma_ev": 4.918, "failures": [], "structure_from_the_learned_potential": {"cubic_cell_side_angstrom": 10.318, "positions_angstrom": {"Mg": [[7.595, 8.463, 3.85], [9.544, 0.744, 10.027], [0.916, 7.511, 8.058], [10.286, 2.591, 4.519], [6.924, 0.81, 8.909], [4.691, 2.168, 0.813], [7.561, 1.339, 5.406], [0.749, 7.09, 1.104]], "N": [[2.703, 10.065, 3.475], [2.832, 6.328, 10.171], [8.212, 9.265, 9.831], [1.817, 4.957, 3.163], [6.261, 6.09, 5.784], [3.144, 10.175, 8.353], [2.77, 4.475, 5.746], [6.726, 3.282, 4.558], [10.041, 9.755, 4.231], [4.667, 4.766, 3.931], [5.073, 5.997, 8.377], [1.726, 0.55, 5.978], [2.856, 2.552, 7.386], [8.031, 4.29, 6.968], [4.137, 9.83, 5.81], [5.31, 3.661, 6.914], [10.095, 8.922, 6.989], [8.741, 1.803, 3.312], [7.721, 6.594, 0.617], [7.825, 7.226, 7.921], [2.427, 7.873, 1.994], [9.742, 4.61, 4.572], [0.251, 3.584, 7.018], [10.036, 7.065, 2.905], [3.808, 7.045, 4.286], [2.815, 7.599, 7.49], [8.651, 2.098, 8.661], [2.914, 0.81, 0.787], [9.48, 1.307, 6.064], [2.23, 5.029, 8.35], [4.038, 2.091, 4.775], [5.481, 8.516, 7.315]], "O": [[1.506, 2.159, 2.881], [4.06, 8.673, 10.255], [5.956, 2.28, 2.502], [1.85, 3.751, 0.684], [3.779, 3.156, 2.294], [9.975, 4.96, 1.667], [8.89, 4.563, 9.722], [4.143, 3.814, 9.736], [6.783, 9.779, 4.923], [1.488, 7.878, 4.698], [8.372, 9.526, 2.349], [7.624, 4.096, 1.896], [6.521, 6.915, 3.219], [6.558, 3.704, 9.241], [0.319, 0.314, 1.7], [0.735, 1.237, 8.407], [10.043, 6.244, 6.862], [8.837, 7.583, 5.111], [5.205, 0.757, 9.865], [7.64, 1.051, 0.7], [6.437, 0.787, 7.0], [4.931, 6.598, 1.301], [10.069, 7.292, 9.68], [6.284, 8.803, 1.443]], "Si": [[3.788, 10.261, 9.958], [1.888, 3.965, 7.116], [8.072, 3.673, 8.63], [2.205, 3.541, 2.275], [0.092, 10.202, 5.886], [10.26, 8.044, 4.206], [9.437, 0.329, 2.897], [6.397, 7.175, 1.549], [6.616, 4.331, 5.953], [8.517, 5.045, 0.913], [3.582, 7.446, 0.89], [6.164, 6.964, 7.365], [2.705, 8.262, 3.601], [8.448, 7.605, 9.574], [5.812, 9.832, 6.22], [9.56, 4.769, 6.247], [5.223, 4.282, 8.535], [7.465, 2.872, 2.994], [3.887, 3.126, 6.14], [3.14, 0.55, 4.929], [4.954, 3.081, 3.623], [2.678, 4.629, 9.944], [1.972, 0.623, 2.125], [3.763, 8.945, 7.263], [5.373, 6.292, 4.303], [0.065, 5.436, 3.235], [7.502, 9.79, 0.939], [3.357, 6.393, 8.451], [2.184, 1.01, 7.597], [3.076, 5.387, 4.314], [9.875, 2.056, 7.509], [9.053, 7.626, 6.749]]}}, "structure_relaxed_by_dft": {"cubic_cell_side_angstrom": 10.295, "positions_angstrom": {"Mg": [[7.571, 8.438, 3.833], [9.528, 0.749, 10.013], [0.92, 7.507, 8.043], [10.263, 2.589, 4.51], [6.917, 0.796, 8.882], [4.696, 2.164, 0.809], [7.542, 1.337, 5.374], [0.741, 7.087, 1.1]], "N": [[2.696, 10.044, 3.471], [2.819, 6.316, 10.152], [8.181, 9.264, 9.802], [1.808, 4.953, 3.154], [6.259, 6.077, 5.773], [3.135, 10.145, 8.339], [2.75, 4.459, 5.729], [6.707, 3.268, 4.537], [10.027, 9.736, 4.22], [4.654, 4.751, 3.932], [5.068, 5.982, 8.362], [1.724, 0.546, 5.973], [2.85, 2.55, 7.374], [8.012, 4.278, 6.958], [4.134, 9.816, 5.798], [5.302, 3.656, 6.9], [10.075, 8.902, 6.969], [8.73, 1.796, 3.309], [7.706, 6.588, 0.613], [7.813, 7.203, 7.908], [2.419, 7.863, 1.993], [9.704, 4.6, 4.563], [0.243, 3.575, 7.008], [9.994, 7.055, 2.891], [3.808, 7.032, 4.272], [2.814, 7.574, 7.454], [8.626, 2.086, 8.65], [2.921, 0.816, 0.784], [9.453, 1.308, 6.048], [2.216, 5.02, 8.334], [4.028, 2.085, 4.764], [5.481, 8.497, 7.295]], "O": [[1.502, 2.152, 2.877], [4.058, 8.642, 10.222], [5.938, 2.252, 2.491], [1.828, 3.736, 0.682], [3.776, 3.161, 2.283], [9.945, 4.938, 1.666], [8.872, 4.563, 9.692], [4.123, 3.798, 9.719], [6.77, 9.758, 4.899], [1.485, 7.836, 4.684], [8.36, 9.493, 2.342], [7.589, 4.087, 1.881], [6.514, 6.89, 3.209], [6.537, 3.686, 9.238], [0.322, 0.306, 1.682], [0.73, 1.231, 8.397], [10.033, 6.232, 6.843], [8.809, 7.574, 5.1], [5.213, 0.746, 9.845], [7.636, 1.071, 0.726], [6.436, 0.791, 6.978], [4.916, 6.573, 1.299], [10.054, 7.298, 9.663], [6.26, 8.792, 1.447]], "Si": [[3.791, 10.234, 9.936], [1.877, 3.957, 7.102], [8.05, 3.66, 8.616], [2.199, 3.537, 2.27], [0.091, 10.187, 5.877], [10.236, 8.028, 4.195], [9.421, 0.324, 2.888], [6.378, 7.161, 1.542], [6.607, 4.319, 5.937], [8.492, 5.037, 0.907], [3.571, 7.428, 0.889], [6.158, 6.945, 7.349], [2.707, 8.246, 3.599], [8.429, 7.605, 9.551], [5.805, 9.812, 6.202], [9.535, 4.758, 6.237], [5.209, 4.269, 8.524], [7.45, 2.851, 2.97], [3.881, 3.121, 6.127], [3.131, 0.552, 4.923], [4.95, 3.069, 3.618], [2.657, 4.62, 9.925], [1.974, 0.613, 2.116], [3.762, 8.921, 7.247], [5.365, 6.272, 4.299], [0.054, 5.428, 3.229], [7.481, 9.784, 0.942], [3.351, 6.381, 8.432], [2.181, 1.01, 7.587], [3.063, 5.378, 4.309], [9.844, 2.051, 7.497], [9.034, 7.607, 6.735]]}}, "run_times": ["melt and quench on the learned potential PET-MAD-S 1.6 (with VASP's single points, to correct its pressure), 6 runs (96 to 103 atoms): 4,830 to 5,321 s each on 4 vCPUs (AMD EPYC).", "r²SCAN+rVV10 relaxation in VASP, 6 runs (96 to 103 atoms): 200 to 390 s each on 16 vCPUs (AMD EPYC, Intel Xeon).", "r²SCAN response to a field in VASP, 4 runs (96 to 100 atoms): 603 to 858 s each on 16 vCPUs (AMD EPYC, Intel Xeon).", "r²SCAN+rVV10 force constants in VASP, 4 runs (96 to 100 atoms): 363 to 887 s each on 16 vCPUs (AMD EPYC, Intel Xeon).", "r²SCAN+rVV10 elastic constants in VASP, 6 runs (96 to 103 atoms): 497 to 1,014 s each on 16 vCPUs (AMD EPYC, Intel Xeon).", "HSE06 levels in VASP, 4 runs (96 to 100 atoms): 92 to 179 s each on 16 vCPUs (AMD EPYC, Intel Xeon).", "r²SCAN optical spectrum in VASP, 4 runs (96 to 100 atoms): 284 to 504 s each on 16 vCPUs (AMD EPYC, Intel Xeon)."]}